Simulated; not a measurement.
{"material": "Al₀.₇₅Ga₀.₂₅N/Al₀.₄₃₇₅Ga₀.₅₆₂₅N on Al₀.₄₃₇₅Ga₀.₅₆₂₅N(0001)", "family": "junctions of wurtzite nitrides and oxides", "design": {"substrate": "Al0.4375Ga0.5625N", "face": "0001", "first": "Al0.75Ga0.25N", "second": "Al0.4375Ga0.5625N"}, "junction": "Al₀.₇₅Ga₀.₂₅N/Al₀.₄₃₇₅Ga₀.₅₆₂₅N on Al₀.₄₃₇₅Ga₀.₅₆₂₅N(0001)", "substrate": "Al0.4375Ga0.5625N", "face": "0001", "method": "VASP. Each layer is strained to the substrate's lattice and relaxed in r²SCAN+rVV10. Its band edges are HSE06's, plus the shift that spin–orbit coupling gives the valence edge in r²SCAN. A superlattice of the two, relaxed in r²SCAN, lines them up. An alloy's conduction edge is the centre of its lowest unfolded valley.", "check_against_measurements": {"summary": "Against ten measured wurtzite junctions, all with GaN or ZnO as one side, changes in the barrier for holes were worse than predicting none. That comes from ScAlN on GaN, which missed a second-hand value (Jin et al., 2020, as quoted by Lonergan et al., 2026) by 0.79 eV. Our DFT code gives the same barrier within 0.01, and the cause is unchecked. Scandium was left out of these rules after that was seen. The other nine missed by 0.07 on average, where their measured barriers average only 0.11 and none is over 0.25, so they miss the bar too. Of four barriers for electrons, two came out at about half the measured value, and one at over twice it. Larger barriers are unchecked, and the gaps weren't scored.", "properties": {"barrier for electrons": {"bar": "missed, with only four measured junctions against the six needed, which were 0.18 eV off on barriers that average 0.33", "least_change_taken_as_resolved": "0.35 eV"}, "barrier for holes": {"bar": "missed, with an error in a change of 0.25 eV, or 0.09 without one junction with scandium, where predicting no change has 0.17 and the bar is half of that", "least_change_taken_as_resolved": "0.35 eV"}}, "failed": {"barrier for holes, counting one junction with scandium, which was then left out of the family": "an error in a change of 0.25 eV, against a bar of 0.09 and 0.17 for predicting no change"}}, "limits": "The atoms are at rest and the interfaces abrupt. Each layer is taken as coherent and uniform, whether or not it could be grown so. This method's gaps are mostly too small, by up to about 0.3 eV in cubic III–V compounds, 0.5 in cubic II–VI ones and 0.9 in ZnO, so it can close a narrow gap that is really open. On this polar face the layers' polarisation gives them fields. The barriers are the steps at the interfaces, without those. An alloy's small cell can split its top valence bands without any strain, which lifts its valence edge. The small cell also mixes the valleys, so the conduction edge can lie 0.3 eV above the cell's lowest level, and is then uncertain by about 0.1. The line-up is the mean over two cuts of the alloy's cell, of which the first is shown.", "definition": "A barrier is the step in energy that a carrier meets in passing from the first layer into the second, as the mean of the superlattice's two interfaces. For electrons it is the second layer's conduction edge less the first's, and for holes the first layer's valence edge less the second's.", "barriers_eV": {"HSE06": {"electrons": -0.417, "holes": -0.169}, "HSE06 with spin–orbit coupling": {"electrons": -0.417, "holes": -0.168}}, "alignment_as_calculated": "of type I, with both carriers in the second layer, though its smaller barrier is near enough to zero for the method's error to change the type", "fields_along_0001_in_the_superlattices_layers_MV_per_cm": [1.5, -2.1], "first_layer": {"material": "Al0.75Ga0.25N", "cell": "one special quasirandom structure of 32 atoms", "unstrained_a_by_Vegards_law_A": 3.122, "mean_strain_in_plane_percent": 0.8, "strain_along_growth_axis_percent": -0.29, "mean_tensile_stress_in_plane_GPa": 4.0, "mean_bond_lengths_A": {"Al–N": 1.899, "Ga–N": 1.95}, "band_gap_eV": {"HSE06": 4.764, "HSE06 with spin–orbit coupling": 4.764}, "HSE06_valleys_above_conduction_edge_eV": {"Γ": [0.0], "U": [1.21, 1.22, 1.21], "K": [1.56], "M": [1.92, 1.94, 1.92]}, "r2SCAN_splitting_of_top_two_valence_bands_by_strain_and_the_cells_low_symmetry_eV": 0.185, "structure_before_relaxing": {"cell_A": [[6.294, 0.0, 0.0], [-3.147, 5.451, 0.0], [0.0, 0.0, 9.998]], "symbols": ["Al", "N", "Al", "N", "Al", "N", "Ga", "N", "Al", "N", "Ga", "N", "Al", "N", "Al", "N", "Al", "N", "Al", "N", "Al", "N", "Ga", "N", "Al", "N", "Al", "N", "Ga", "N", "Al", "N"], "positions_A": [[0.0, 1.817, 1.25], [0.0, 1.817, 3.124], [1.574, 0.908, 3.749], [1.574, 0.908, 0.625], [0.0, 1.817, 6.249], [0.0, 1.817, 8.123], [1.574, 0.908, 8.748], [1.574, 0.908, 5.624], [-1.574, 4.542, 1.25], [-1.574, 4.542, 3.124], [0.0, 3.634, 3.749], [0.0, 3.634, 0.625], [-1.574, 4.542, 6.249], [-1.574, 4.542, 8.123], [0.0, 3.634, 8.748], [0.0, 3.634, 5.624], [3.147, 1.817, 1.25], [3.147, 1.817, 3.124], [4.72, 0.908, 3.749], [4.72, 0.908, 0.625], [3.147, 1.817, 6.249], [3.147, 1.817, 8.123], [4.72, 0.908, 8.748], [4.72, 0.908, 5.624], [1.574, 4.542, 1.25], [1.574, 4.542, 3.124], [3.147, 3.634, 3.749], [3.147, 3.634, 0.625], [1.574, 4.542, 6.249], [1.574, 4.542, 8.123], [3.147, 3.634, 8.748], [3.147, 3.634, 5.624]]}, "structure_after_relaxing": {"cell_A": [[6.294, 0.0, 0.0], [-3.147, 5.451, 0.0], [0.0, 0.0, 10.017]], "symbols": ["Al", "N", "Al", "N", "Al", "N", "Ga", "N", "Al", "N", "Ga", "N", "Al", "N", "Al", "N", "Al", "N", "Al", "N", "Al", "N", "Ga", "N", "Al", "N", "Al", "N", "Ga", "N", "Al", "N"], "positions_A": [[0.001, 1.819, 1.246], [0.003, 1.777, 3.136], [1.574, 0.906, 3.736], [1.576, 0.911, 0.693], [0.0, 1.812, 6.23], [-0.001, 1.855, 8.124], [1.576, 0.911, 8.75], [1.573, 0.904, 5.648], [-1.576, 4.54, 1.234], [-1.609, 4.563, 3.126], [-0.002, 3.635, 3.732], [-0.003, 3.631, 0.649], [-1.579, 4.543, 6.242], [-1.577, 4.503, 8.147], [-0.006, 3.632, 8.757], [-0.034, 3.617, 5.679], [3.145, 1.822, 1.256], [3.144, 1.818, 3.157], [4.721, 0.909, 3.725], [4.718, 0.913, 0.704], [3.147, 1.819, 6.216], [3.147, 1.859, 8.113], [4.718, 0.917, 8.763], [4.722, 0.944, 5.626], [1.576, 4.537, 1.23], [1.608, 4.559, 3.13], [3.149, 3.634, 3.728], [3.15, 3.628, 0.646], [1.58, 4.543, 6.246], [1.575, 4.505, 8.204], [3.152, 3.63, 8.76], [3.183, 3.617, 5.622]]}}, "second_layer": {"material": "Al0.4375Ga0.5625N", "cell": "one special quasirandom structure of 32 atoms", "unstrained_a_by_Vegards_law_A": 3.147, "mean_strain_in_plane_percent": 0.0, "strain_along_growth_axis_percent": 0.16, "mean_tensile_stress_in_plane_GPa": 0.3, "mean_bond_lengths_A": {"Al–N": 1.894, "Ga–N": 1.945}, "band_gap_eV": {"HSE06": 4.178, "HSE06 with spin–orbit coupling": 4.179}, "HSE06_valleys_above_conduction_edge_eV": {"Γ": [0.0], "U": [1.57, 1.57, 1.57], "K": [2.11], "M": [2.41, 2.38, 2.4]}, "r2SCAN_splitting_of_top_two_valence_bands_by_strain_and_the_cells_low_symmetry_eV": 0.019, "structure_before_relaxing": {"cell_A": [[6.294, 0.0, 0.0], [-3.147, 5.451, 0.0], [0.0, 0.0, 10.178]], "symbols": ["Al", "N", "Al", "N", "Ga", "N", "Ga", "N", "Al", "N", "Al", "N", "Ga", "N", "Ga", "N", "Ga", "N", "Ga", "N", "Al", "N", "Ga", "N", "Ga", "N", "Al", "N", "Ga", "N", "Al", "N"], "positions_A": [[0.0, 1.817, 1.272], [0.0, 1.817, 3.181], [1.574, 0.908, 3.817], [1.574, 0.908, 0.636], [0.0, 1.817, 6.361], [0.0, 1.817, 8.27], [1.574, 0.908, 8.906], [1.574, 0.908, 5.725], [-1.574, 4.542, 1.272], [-1.574, 4.542, 3.181], [0.0, 3.634, 3.817], [0.0, 3.634, 0.636], [-1.574, 4.542, 6.361], [-1.574, 4.542, 8.27], [0.0, 3.634, 8.906], [0.0, 3.634, 5.725], [3.147, 1.817, 1.272], [3.147, 1.817, 3.181], [4.72, 0.908, 3.817], [4.72, 0.908, 0.636], [3.147, 1.817, 6.361], [3.147, 1.817, 8.27], [4.72, 0.908, 8.906], [4.72, 0.908, 5.725], [1.574, 4.542, 1.272], [1.574, 4.542, 3.181], [3.147, 3.634, 3.817], [3.147, 3.634, 0.636], [1.574, 4.542, 6.361], [1.574, 4.542, 8.27], [3.147, 3.634, 8.906], [3.147, 3.634, 5.725]]}, "structure_after_relaxing": {"cell_A": [[6.294, 0.0, 0.0], [-3.147, 5.451, 0.0], [0.0, 0.0, 10.194]], "symbols": ["Al", "N", "Al", "N", "Ga", "N", "Ga", "N", "Al", "N", "Al", "N", "Ga", "N", "Ga", "N", "Ga", "N", "Ga", "N", "Al", "N", "Ga", "N", "Ga", "N", "Al", "N", "Ga", "N", "Al", "N"], "positions_A": [[0.005, 1.817, 1.286], [0.035, 1.833, 3.182], [1.572, 0.905, 3.799], [1.541, 0.887, 0.689], [0.008, 1.821, 6.344], [0.004, 1.821, 8.285], [1.577, 0.908, 8.924], [1.609, 0.925, 5.697], [-1.58, 4.541, 1.284], [-1.579, 4.542, 3.193], [-0.006, 3.633, 3.785], [-0.036, 3.615, 0.701], [-1.574, 4.542, 6.345], [-1.606, 4.524, 8.297], [-0.006, 3.635, 8.938], [-0.002, 3.636, 5.675], [3.145, 1.825, 1.279], [3.113, 1.84, 3.224], [4.722, 0.912, 3.817], [4.754, 0.93, 0.672], [3.138, 1.822, 6.35], [3.14, 1.857, 8.255], [4.714, 0.913, 8.911], [4.686, 0.927, 5.766], [1.583, 4.537, 1.277], [1.58, 4.503, 3.229], [3.154, 3.634, 3.813], [3.187, 3.653, 0.61], [1.574, 4.532, 6.355], [1.603, 4.519, 8.313], [3.15, 3.629, 8.91], [3.149, 3.594, 5.703]]}}, "superlattice_before_relaxing": {"cell_A": [[6.294, 0.0, 0.0], [-3.147, 5.451, 0.0], [0.0, 0.0, 30.316]], "symbols": ["Al", "N", "Al", "N", "Al", "N", "Ga", "N", "Al", "N", "Ga", "N", "Al", "N", "Al", "N", "Al", "N", "Al", "N", "Al", "N", "Ga", "N", "Al", "N", "Al", "N", "Ga", "N", "Al", "N", "Al", "N", "Al", "N", "Al", "N", "Ga", "N", "Al", "N", "Al", "N", "Al", "N", "Al", "N", "Al", "N", "Al", "N", "Ga", "N", "Ga", "N", "Al", "N", "Al", "N", "Ga", "N", "Ga", "N", "Ga", "N", "Ga", "N", "Al", "N", "Ga", "N", "Ga", "N", "Al", "N", "Ga", "N", "Al", "N", "Al", "N", "Al", "N", "Al", "N", "Al", "N", "Ga", "N", "Ga", "N", "Ga", "N", "Al", "N"], "positions_A": [[0.001, 1.819, 1.246], [0.003, 1.777, 3.136], [1.574, 0.906, 3.736], [1.576, 0.911, 0.693], [0.0, 1.812, 6.23], [-0.001, 1.855, 8.124], [1.576, 0.911, 8.75], [1.573, 0.904, 5.648], [-1.576, 4.54, 1.234], [-1.609, 4.563, 3.126], [-0.002, 3.635, 3.732], [-0.003, 3.631, 0.649], [-1.579, 4.543, 6.242], [-1.577, 4.503, 8.147], [-0.006, 3.632, 8.757], [-0.034, 3.617, 5.679], [3.145, 1.822, 1.256], [3.144, 1.818, 3.157], [4.721, 0.909, 3.725], [4.718, 0.913, 0.704], [3.147, 1.819, 6.216], [3.147, 1.859, 8.113], [4.718, 0.917, 8.763], [4.722, 0.944, 5.626], [1.576, 4.537, 1.23], [1.608, 4.559, 3.13], [3.149, 3.634, 3.728], [3.15, 3.628, 0.646], [1.58, 4.543, 6.246], [1.575, 4.505, 8.204], [3.152, 3.63, 8.76], [3.183, 3.617, 5.622], [0.001, 1.819, 11.263], [0.003, 1.777, 13.153], [1.574, 0.906, 13.753], [1.576, 0.911, 10.71], [-1.576, 4.54, 11.251], [-1.609, 4.563, 13.143], [-0.002, 3.635, 13.749], [-0.003, 3.631, 10.666], [3.145, 1.822, 11.273], [3.144, 1.818, 13.174], [4.721, 0.909, 13.742], [4.718, 0.913, 10.721], [1.576, 4.537, 11.247], [1.608, 4.559, 13.147], [3.149, 3.634, 13.745], [3.15, 3.628, 10.663], [0.005, 1.817, 16.312], [0.035, 1.833, 18.207], [1.572, 0.905, 18.824], [1.541, 0.887, 15.715], [0.008, 1.821, 21.37], [0.004, 1.821, 23.311], [1.577, 0.908, 23.95], [1.609, 0.925, 20.723], [-1.58, 4.541, 16.31], [-1.579, 4.542, 18.218], [-0.006, 3.633, 18.811], [-0.036, 3.615, 15.726], [-1.574, 4.542, 21.371], [-1.606, 4.524, 23.323], [-0.006, 3.635, 23.963], [-0.002, 3.636, 20.7], [3.145, 1.825, 16.305], [3.113, 1.84, 18.249], [4.722, 0.912, 18.842], [4.754, 0.93, 15.698], [3.138, 1.822, 21.375], [3.14, 1.857, 23.28], [4.714, 0.913, 23.937], [4.686, 0.927, 20.791], [1.583, 4.537, 16.303], [1.58, 4.503, 18.255], [3.154, 3.634, 18.839], [3.187, 3.653, 15.636], [1.574, 4.532, 21.381], [1.603, 4.519, 23.339], [3.15, 3.629, 23.936], [3.149, 3.594, 20.728], [0.005, 1.817, 26.506], [0.035, 1.833, 28.401], [1.572, 0.905, 29.018], [1.541, 0.887, 25.909], [-1.58, 4.541, 26.504], [-1.579, 4.542, 28.412], [-0.006, 3.633, 29.005], [-0.036, 3.615, 25.92], [3.145, 1.825, 26.499], [3.113, 1.84, 28.443], [4.722, 0.912, 29.036], [4.754, 0.93, 25.892], [1.583, 4.537, 26.497], [1.58, 4.503, 28.449], [3.154, 3.634, 29.033], [3.187, 3.653, 25.83]]}, "superlattice_after_relaxing": {"cell_A": [[6.294, 0.0, 0.0], [-3.147, 5.451, 0.0], [0.0, 0.0, 30.316]], "symbols": ["Al", "N", "Al", "N", "Al", "N", "Ga", "N", "Al", "N", "Ga", "N", "Al", "N", "Al", "N", "Al", "N", "Al", "N", "Al", "N", "Ga", "N", "Al", "N", "Al", "N", "Ga", "N", "Al", "N", "Al", "N", "Al", "N", "Al", "N", "Ga", "N", "Al", "N", "Al", "N", "Al", "N", "Al", "N", "Al", "N", "Al", "N", "Ga", "N", "Ga", "N", "Al", "N", "Al", "N", "Ga", "N", "Ga", "N", "Ga", "N", "Ga", "N", "Al", "N", "Ga", "N", "Ga", "N", "Al", "N", "Ga", "N", "Al", "N", "Al", "N", "Al", "N", "Al", "N", "Al", "N", "Ga", "N", "Ga", "N", "Ga", "N", "Al", "N"], "positions_A": [[0.008, 1.816, 1.222], [0.006, 1.777, 3.114], [1.574, 0.907, 3.725], [1.573, 0.909, 0.619], [0.0, 1.812, 6.225], [-0.001, 1.855, 8.12], [1.576, 0.911, 8.754], [1.573, 0.905, 5.636], [-1.575, 4.547, 1.211], [-1.608, 4.566, 3.105], [-0.004, 3.634, 3.72], [-0.002, 3.633, 0.629], [-1.58, 4.543, 6.238], [-1.577, 4.503, 8.143], [-0.007, 3.632, 8.76], [-0.035, 3.617, 5.669], [3.139, 1.818, 1.227], [3.142, 1.816, 3.132], [4.72, 0.91, 3.71], [4.72, 0.911, 0.686], [3.147, 1.82, 6.21], [3.147, 1.859, 8.108], [4.717, 0.918, 8.766], [4.722, 0.946, 5.613], [1.575, 4.537, 1.221], [1.608, 4.559, 3.116], [3.15, 3.633, 3.712], [3.149, 3.633, 0.631], [1.581, 4.543, 6.241], [1.575, 4.504, 8.201], [3.152, 3.63, 8.764], [3.184, 3.617, 5.608], [0.001, 1.821, 11.272], [0.002, 1.78, 13.162], [1.57, 0.904, 13.766], [1.576, 0.911, 10.715], [-1.575, 4.538, 11.26], [-1.607, 4.561, 13.151], [-0.005, 3.633, 13.778], [-0.003, 3.631, 10.668], [3.145, 1.822, 11.288], [3.144, 1.817, 13.191], [4.723, 0.908, 13.759], [4.717, 0.913, 10.726], [1.574, 4.536, 11.259], [1.605, 4.558, 13.16], [3.15, 3.636, 13.761], [3.149, 3.627, 10.668], [0.005, 1.809, 16.296], [0.036, 1.83, 18.202], [1.573, 0.906, 18.821], [1.538, 0.884, 15.672], [0.008, 1.82, 21.37], [0.004, 1.82, 23.321], [1.577, 0.907, 23.959], [1.61, 0.926, 20.725], [-1.579, 4.548, 16.305], [-1.578, 4.545, 18.218], [-0.006, 3.631, 18.804], [-0.036, 3.615, 15.736], [-1.574, 4.541, 21.368], [-1.607, 4.524, 23.331], [-0.006, 3.635, 23.968], [-0.002, 3.634, 20.701], [3.145, 1.817, 16.284], [3.113, 1.837, 18.241], [4.722, 0.913, 18.84], [4.757, 0.927, 15.658], [3.138, 1.822, 21.376], [3.14, 1.858, 23.29], [4.715, 0.913, 23.944], [4.685, 0.927, 20.796], [1.582, 4.544, 16.301], [1.58, 4.505, 18.257], [3.154, 3.633, 18.829], [3.186, 3.657, 15.652], [1.575, 4.531, 21.379], [1.604, 4.518, 23.348], [3.15, 3.629, 23.943], [3.15, 3.593, 20.728], [0.005, 1.82, 26.518], [0.036, 1.838, 28.419], [1.57, 0.905, 29.034], [1.541, 0.887, 25.927], [-1.578, 4.54, 26.518], [-1.577, 4.541, 28.434], [-0.005, 3.632, 29.038], [-0.037, 3.615, 25.934], [3.145, 1.826, 26.514], [3.113, 1.841, 28.47], [4.726, 0.912, 29.051], [4.754, 0.931, 25.909], [1.581, 4.536, 26.51], [1.578, 4.501, 28.47], [3.154, 3.637, 29.053], [3.187, 3.654, 25.846]]}, "run_times": ["r²SCAN+rVV10 relaxation of a strained layer in VASP, 2 runs (32 atoms): 987 to 1,164 s each on 16 vCPUs (AMD EPYC, Intel Xeon).", "r²SCAN and HSE06 levels of a strained layer in VASP, 2 runs (32 atoms): 1,049 to 1,621 s each on 16 vCPUs (Intel Xeon).", "r²SCAN levels of a strained layer, without and with spin–orbit coupling, in VASP, 2 runs (32 atoms): 385 to 758 s each on 16 vCPUs (AMD EPYC, Intel Xeon).", "r²SCAN relaxation of the superlattice in VASP, 2 runs (96 atoms): 865 to 2,014 s each on 60 vCPUs (AMD EPYC, Intel Xeon)."]}